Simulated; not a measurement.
{"formula": "Cs6AgCl5", "space_group": "C2/m", "property": "spin–orbit splittings at the band edges", "method": {"name": "r²SCAN with spin–orbit coupling", "program": "dft", "known_error": "In our tests on 11 semiconductors with no atom heavier than tellurium, r²SCAN's split-off energies were typically 5% under the measured ones (in Carrier and Wei, arXiv:cond-mat/0403409), while its gaps are usually too narrow, and its spin splittings have had only one test against measurement (Sakano et al., arXiv:1205.3005)."}, "notes": ["The bands, and so the gap, were made self-consistent with spin–orbit coupling, with no atom moved.", "The crystal has an inversion, which with time reversal keeps every level twofold, so no band's spins are split.", "Coordinates of k are in the reciprocal axes of the conventional cell.", "The remaining notes are on the crystal's structure and ground state.", "r²SCAN+rVV10 puts Cu's and Ag's filled d levels too high, so such a compound's gap is typically 1 to 2 eV too narrow, and can close."], "values": {"r²SCAN_gap_without_the_coupling_eV": 2.91, "r²SCAN_gap_with_the_coupling_eV": 2.91, "valence_top_at": "near k = (0.35, 0.98, −0.21)", "conduction_bottom_at": "zone-boundary point k = (0, 0, 0.5)", "valence_spin_splitting_meV": 0, "valence_spin_splitting_coefficient_α_eV_Å": 0, "conduction_spin_splitting_meV": 0, "conduction_spin_splitting_coefficient_α_eV_Å": 0}, "structure": {"cell": {"a": 8.575, "b": 14.856, "c": 8.573, "beta": 109.52}, "sites": [["Cs", "4i", 0.2607, 0, 0.7448], ["Cs", "8j", 0.241, 0.327, 0.7432], ["Ag", "2a", 0, 0, 0], ["Cl", "2d", 0, 0.5, 0.5], ["Cl", "4g", 0, 0.3322, 0], ["Cl", "4h", 0, 0.1621, 0.5]], "relaxed_in": "r²SCAN+rVV10", "starting_structure": "a calculated one from the Alexandria database"}, "ground_state": {"method": "r²SCAN+rVV10", "program": "dft", "energy_above_hull_meV_per_atom": 80, "magnetic_order": "none"}, "notes_on_the_results": {"notes": ["Without the coupling, neither edge is a threefold level that lies clear of the other bands, so no split-off energy is given."]}, "run_times": {"this_property": ["r²SCAN single point (12 atoms, 3×3×3 k-mesh): 18 s on 4 vCPUs (Intel Xeon).", "r²SCAN single point (12 atoms, 100 k-points): 8 s on 16 vCPUs (Intel Xeon).", "r²SCAN single point with band energies, 2 runs (12 atoms, 3×3×3 k-mesh): 12 s (bands at 34 k-points) and 22 s (bands at 76 k-points) on 16 vCPUs (Intel Xeon).", "r²SCAN single point with band energies (12 atoms, 3×3×3 k-mesh, bands at 17 k-points): 27 s on 4 vCPUs (Intel Xeon).", "r²SCAN+SOC single point with band energies (12 atoms, 3×3×3 k-mesh, with a search for the band edges over many further k-points): 25 s on 16 vCPUs (Intel Xeon).", "Together these used 21 vCPU-minutes."]}}